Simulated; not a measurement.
{"formula": "Cs3IF2", "space_group": "Immm", "property": "effective masses", "method": {"name": "r²SCAN+rVV10 without spin–orbit coupling or phonons, as the bare bands' conductivity masses, averaged over each edge's carriers at 300 K", "program": "The DFT code and BoltzTraP2 26.3.1", "known_error": "In our tests against HSE06 with spin–orbit coupling, r²SCAN's mean masses were 8% off for the electrons of 12 semiconductors and 13% off for the holes of nine, which were mostly too light."}, "notes": ["A carrier's mass is the harmonic mean over directions.", "The distance to the next band is the least at one k-point, among the states within 0.1 eV of the edge.", "Spin–orbit coupling on its heavy atoms can change the masses markedly.", "Values are capped at 50 mₑ. A heavier mass is only rough, and the interpolation's noise can make it far too light.", "The remaining notes are on the crystal's structure and ground state.", "The gap of a halide in r²SCAN+rVV10 is typically 25 to 35% too narrow, by our tests.", "With spin–orbit coupling a gap in r²SCAN+rVV10 is usually too narrow, so it needn't be nearer the real one than the gap without."], "values": {"electron_mass_mₑ": 0.42, "electron_masses_by_direction_mₑ": {"along b": 0.36, "along a": 0.41, "along c": 0.51}, "electron_density_of_states_mass_mₑ": 0.41, "effective_density_of_conduction_states_at_300_K_per_cm3": 6.7e+18, "conduction_bottom_at": "Γ", "distance_to_the_next_conduction_band_eV": 0.62, "hole_mass_mₑ": 2.4, "hole_masses_by_direction_mₑ": {"along a": 1.1, "along b": 2.8, "along c": "over 50"}, "hole_density_of_states_mass_mₑ": 4.5, "effective_density_of_valence_states_at_300_K_per_cm3": 2.4e+20, "valence_top_at": "Γ", "distance_to_the_next_valence_band_eV": 0.04}, "structure": {"cell": {"a": 5.105, "b": 5.873, "c": 14.582}, "sites": [["Cs", "2a", 0, 0, 0], ["Cs", "4j", 0.5, 0, 0.284], ["I", "2c", 0.5, 0.5, 0], ["F", "4i", 0, 0, 0.1936]], "relaxed_in": "r²SCAN+rVV10", "starting_structure": "a calculated one from the Alexandria database"}, "ground_state": {"method": "r²SCAN+rVV10", "program": "dft", "energy_above_hull_meV_per_atom": 24, "magnetic_order": "none"}, "notes_on_the_results": {"notes": ["Holes, whose edge lies at Γ: 1.11 mₑ along a, 2.80 along b and over 770 along c, with a harmonic mean of 2.39. Their density-of-states mass, with all bands and valleys, is 4.47 mₑ. At the edge's own wavevector, the next band lies 0.10 eV lower. Among the states within 0.1 eV of the edge, that vertical distance falls to about 0.04 eV."]}, "run_times": {"this_property": ["r²SCAN+rVV10 single point with band energies, 2 runs (6 atoms, 48 k-points): 7 s (bands at 48 k-points) and 9 s (bands at 57 k-points) on 4 vCPUs (Intel Xeon).", "r²SCAN+rVV10 single point with band energies, 4 runs (6 atoms, 48 k-points): from 6 s (bands at 192 k-points) to 11 s (bands at 320 k-points) on 16 vCPUs, summing to 33 s.", "BoltzTraP2, band interpolation and Boltzmann transport (6 atoms, 4 bands, 497 irreducible k-points): 18 s on 4 vCPUs (AMD EPYC).", "Together these used 11 vCPU-minutes."]}}